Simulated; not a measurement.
{"formula": "BiAlS3", "space_group": "Ama2", "property": "effective masses", "method": {"name": "r²SCAN+rVV10 without spin–orbit coupling or phonons, as the bare bands' conductivity masses, averaged over each edge's carriers at 300 K", "program": "The DFT code and BoltzTraP2 26.3.1", "known_error": "Without spin–orbit coupling, masses in compounds of Tl, Pb, Bi, Po or At can be far off, and in our tests on two lead chalcogenides were about four times the measured ones or more."}, "notes": ["The layers lie in the ac plane.", "A carrier's mass is the harmonic mean over directions.", "The distance to the next band is the least at one k-point, among the states within 0.1 eV of the edge.", "Spin–orbit coupling on its heavy atoms can change the masses markedly.", "Coordinates of k are in the reciprocal axes of the conventional cell.", "The remaining notes are on the crystal's structure and ground state.", "Without spin–orbit coupling, the gap in r²SCAN+rVV10 of a compound of Pb, Bi or Po can be far wider than the real one, as it is in PbTe and Bi₂Te₃.", "With spin–orbit coupling a gap in r²SCAN+rVV10 is usually too narrow, so it needn't be nearer the real one than the gap without."], "caution": "The crystal's structure or ground state is in some doubt; see the notes after the results.", "structure": {"cell": {"a": 3.872, "b": 21.323, "c": 6.219}, "sites": [["Bi", "4b", 0.25, 0.1634, 0], ["Al", "4b", 0.25, 0.3862, 0.0546], ["S", "4b", 0.25, 0.0711, 0.7024], ["S", "4b", 0.25, 0.29, 0.2064], ["S", "4b", 0.25, 0.4066, 0.7055]], "relaxed_in": "r²SCAN+rVV10", "starting_structure": "a calculated one from the Alexandria database"}, "values": {"electron_mass_mₑ": 0.52, "electron_masses_by_direction_mₑ": {"along b": 0.31, "along a": 0.62, "along c": 1.0}, "electron_mass_within_layers_mₑ": 0.77, "electron_density_of_states_mass_mₑ": 0.58, "effective_density_of_conduction_states_at_300_K_per_cm3": 1.1e+19, "conduction_bottom_at": "zone-boundary point k = (0, 1, 0)", "distance_to_the_next_conduction_band_eV": 0.5, "hole_mass_mₑ": 1.3, "hole_masses_by_direction_mₑ": {"along a": 0.63, "along c": 2.2, "along b": 3.0}, "hole_mass_within_layers_mₑ": 0.98, "hole_density_of_states_mass_mₑ": 2.4, "effective_density_of_valence_states_at_300_K_per_cm3": 9.1e+19, "valence_top_at": "near k = (0.18, 0, 0)", "distance_to_the_next_valence_band_eV": 0.25}, "ground_state": {"method": "r²SCAN+rVV10", "program": "dft", "energy_above_hull_meV_per_atom": 50, "magnetic_order": "none"}, "notes_on_the_results": {"notes": ["The remaining notes are on the crystal's structure and ground state.", "Learned potentials relaxed some other structures of this formula and put them higher, and DFT didn't calculate them, so one may still be lower."]}, "run_times": {"this_property": ["r²SCAN+rVV10 single point with band energies, 2 runs (10 atoms, 40 k-points): 9 s (bands at 1 k-point) and 16 s (bands at 49 k-points) on 4 vCPUs (AMD EPYC).", "r²SCAN+rVV10 single point with band energies, 5 runs (10 atoms, 40 k-points): from 8 s (bands at 68 k-points) to 19 s (bands at 320 k-points) on 16 vCPUs (AMD EPYC), summing to 63 s.", "BoltzTraP2, band interpolation and Boltzmann transport (10 atoms, 4 bands, 574 irreducible k-points): 15 s on 4 vCPUs (AMD EPYC).", "Together these used 19 vCPU-minutes."]}}